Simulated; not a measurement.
{"formula": "Ca2MnAl2Si3O12(OH)", "space_group": "P2_1/m", "property": "band gap", "method": {"name": "HSE06, without phonons or spin–orbit coupling", "program": "dft", "known_error": "In our tests on 44 magnetic insulators of 3d metals, HSE06 missed the measured gap, mostly an edge of absorption, by 0.7 eV on average, and was usually too wide."}, "notes": ["Whether the gap is direct is judged in the zone of the magnetic cell, which is twice as large as the crystal's primitive cell and folds its bands.", "Excitations within a partly filled d shell can absorb light far below this gap.", "The remaining notes are on the crystal's structure and ground state.", "r²SCAN+U can choose the wrong magnetic order, or give one to a crystal that really has none."], "values": {"band_gap_eV": 3.46, "gap_type": "indirect, but nearly direct", "least_direct_gap_eV": 3.49, "sizes_of_the_largest_moments_within_atomic_spheres_μB": {"Mn": 3.3}}, "structure": {"cell": {"a": 8.834, "b": 5.698, "c": 10.131, "beta": 115.55}, "sites": [["Ca", "2e", 0.2473, 0.25, 0.3482], ["Ca", "2e", 0.4034, 0.25, 0.0713], ["Mn", "2e", 0.2959, 0.25, 0.7219], ["Al", "2a", 0, 0, 0], ["Al", "2c", 0, 0, 0.5], ["H", "2e", 0.0605, 0.25, 0.83], ["Si", "2e", 0.6602, 0.25, 0.4547], ["Si", "2e", 0.6833, 0.25, 0.7734], ["Si", "2e", 0.8138, 0.25, 0.1806], ["O", "2e", 0.0604, 0.25, 0.6322], ["O", "2e", 0.0891, 0.25, 0.934], ["O", "2e", 0.4882, 0.25, 0.3139], ["O", "2e", 0.5295, 0.25, 0.8178], ["O", "2e", 0.6104, 0.25, 0.5941], ["O", "2e", 0.9312, 0.25, 0.0915], ["O", "2e", 0.9554, 0.25, 0.3554], ["O", "4f", 0.2025, 0.5177, 0.1652], ["O", "4f", 0.2295, 0.5102, 0.5316], ["O", "4f", 0.3079, 0.5218, 0.8575]], "relaxed_in": "r²SCAN+U (U = 1.7 eV on Mn)", "starting_structure": "a calculated one from the Materials Project"}, "ground_state": {"method": "r²SCAN+U", "program": "dft", "energy_above_hull_meV_per_atom": 0, "band_gap_eV": 1.99, "magnetic_order": "antiferromagnetic"}, "run_times": {"this_property": ["HSE06 single point with band energies (88 atoms, 6 k-points, bands at 7 k-points, spin-polarised): 2.8 min on 32 vCPUs (AMD EPYC)."]}}